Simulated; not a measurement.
{"formula": "ZnB12O14(OH)10", "space_group": "P2_1/c", "property": "the band gap in LAK, TASK, mTASK or HLE17, semilocal stand-ins for a hybrid", "method": {"name": "a meta-GGA made for gaps, starting from the crystal as relaxed in r²SCAN+rVV10", "program": "VASP 6.6.1", "settings": {"functional": "LAK"}, "run_in": "LAK", "in_general": "Each meta-GGA is self-consistent on the ground state's structure and magnetic order, without spin–orbit coupling. Against measured gaps, our mean signed errors for s–p semiconductors and for insulators over 4.5 eV were: TASK +0.1 and −0.5 eV, mTASK +0.4 and +0.5, LAK −0.2 and −2.4, HLE17 −0.3 and −1.7, and r²SCAN −0.6 and −2.5. All were low for oxides with empty d shells, and TASK averaged −0.7 in oxides and fluorides. VASP gives the levels, and our own scripts find the band edges. Any check in GPAW calls Libxc through a wrapper of our own for LAK and HLE17, and makes some of its PAW files afresh."}, "values": {"band_gap_in_LAK_in_eV": 6.28, "excess_of_the_least_direct_gap_over_the_band_gap_in_LAK_in_eV": 0}, "structure": {"cell": {"a": 11.416, "b": 8.519, "c": 8.615, "beta": 102.65}, "sites": [["Zn", "2a", 0, 0, 0], ["H", "4e", 0.1827, 0.117, 0.3492], ["H", "4e", 0.2093, 0.6421, 0.5066], ["H", "4e", 0.2659, 0.5925, 0.0693], ["H", "4e", 0.3235, 0.2252, 0.7043], ["H", "4e", 0.41, 0.0988, 0.9317], ["B", "4e", 0.0201, 0.247, 0.7511], ["B", "4e", 0.0861, 0.5184, 0.2037], ["B", "4e", 0.1471, 0.2039, 0.557], ["B", "4e", 0.2825, 0.0396, 0.14], ["B", "4e", 0.3512, 0.6011, 0.897], ["B", "4e", 0.4745, 0.5987, 0.7077], ["O", "4e", 0.0106, 0.0775, 0.7678], ["O", "4e", 0.0495, 0.2133, 0.1], ["O", "4e", 0.0842, 0.6762, 0.222], ["O", "4e", 0.1309, 0.202, 0.3812], ["O", "4e", 0.1606, 0.455, 0.116], ["O", "4e", 0.1864, 0.5353, 0.5252], ["O", "4e", 0.2653, 0.2142, 0.1194], ["O", "4e", 0.2751, 0.0033, 0.3042], ["O", "4e", 0.3293, 0.6539, 0.0373], ["O", "4e", 0.3985, 0.0006, 0.1103], ["O", "4e", 0.4196, 0.1422, 0.8295], ["O", "4e", 0.4514, 0.8464, 0.3483]], "relaxed_in": "r²SCAN+rVV10", "starting_structure": "a measured one from the Crystallography Open Database"}, "notes_on_the_results": {"notes": ["Band gap in LAK, by VASP, on the structure that r²SCAN+rVV10 gave: 6.28 eV, direct, at Γ.", "Band gap in r²SCAN+rVV10 itself, by our DFT code in the ground state: 6.39 eV, direct, at Γ."]}, "run_times": {"this_calculation": ["VASP, LAK ground state and band-edge search (94 atoms, 12 k-points): 96 min on 16 vCPUs (AMD EPYC)."]}}